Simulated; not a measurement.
{"formula": "GaPTeS3", "space_group": "P1", "property": "orbital make-up of the electronic states", "method": {"name": "r²SCAN+rVV10, with Löwdin's projections of the states", "program": "our DFT code", "known_error": "In our tests on 61 crystals, our DFT code and VASP agreed within 0.05 eV on a centre and 1 point on a share nine times in ten, but another choice of orbitals often changes a share by 10 to 60% of itself, and typically moves a centre by 0.1 eV, or by 0.3 for an early metal's d and 0.7 for a metal's p."}, "notes": ["Our DFT code projects the states on free atoms' orbitals, made orthogonal by Löwdin's method, and our own script averages over energy, so counts and shares are approximate.", "A shell's centre is the mean energy of the middle 80% of its filled states, over all its element's atoms, and its marks are the means around their 10% and 90% points. Its count includes its share of the bonds, so a formally empty shell has one too.", "Energies are from the valence-band top, and states are counted down to −17 eV. A shell may have gaps between its marks, so its centre is a mean and needn't be a level. Weight in a distant band can pull a mark far out, and the centre too.", "The shares of the highest filled and the lowest empty state are means over any states that are degenerate with them. Those within 0.3 eV can differ, since a flatter band nearby can outweigh that state.", "The rest of the states lies in shells that aren't named, such as most elements' outer s, or in no orbital, as between the atoms.", "These states are calculated without spin–orbit coupling, which would split Te 5p.", "The remaining notes are on the crystal's structure and ground state.", "The gap in r²SCAN+rVV10 is typically 20 to 30% too narrow, by our tests."], "values": {"filled_shells": {"Ga 4s": {"electrons_per_atom": 1.0, "centre_eV": -7.69, "lower_mark_eV": -13.6, "upper_mark_eV": -3.5}, "Ga 4p": {"electrons_per_atom": 1.8, "centre_eV": null, "lower_mark_eV": null, "upper_mark_eV": -1.7}, "P 3p": {"electrons_per_atom": 2.9, "centre_eV": null, "lower_mark_eV": null, "upper_mark_eV": -3.5}, "Te 5s": {"electrons_per_atom": 1.8, "centre_eV": -10.34, "lower_mark_eV": -11.8, "upper_mark_eV": -4.5}, "Te 5p": {"electrons_per_atom": 4.1, "centre_eV": -1.94, "lower_mark_eV": -5.7, "upper_mark_eV": -0.3}, "S 3p": {"electrons_per_atom": 4.5, "centre_eV": -3.13, "lower_mark_eV": -7.0, "upper_mark_eV": -1.1}}, "shares_within_0.3_eV_of_the_valence_band_top_percent": {"Te 5p": 65, "S 3p": 28, "Ga 4p": 1, "P 3p": 1, "the rest": 4}, "shares_within_0.3_eV_of_the_conduction_band_bottom_percent": {"S 3p": 29, "Te 5p": 25, "Ga 4p": 8, "P 3p": 4, "Ga 4s": 2, "the rest": 31}, "shares_of_the_highest_filled_state_percent": {"Te 5p": 66, "S 3p": 30, "P 3p": 1, "Ga 4p": 1, "the rest": 3}, "shares_of_the_lowest_empty_state_percent": {"S 3p": 31, "Te 5p": 26, "Ga 4p": 7, "Ga 4s": 3, "P 3p": 1, "the rest": 32}}, "structure": {"cell": {"a": 5.595, "b": 5.894, "c": 5.936, "alpha": 115.59, "beta": 117.56, "gamma": 90.86}, "sites": [["Ga", "1a", 0, 0, 0], ["P", "1a", 0.2647, 0.7768, 0.5118], ["Te", "1a", 0.8523, 0.4099, 0.2385], ["S", "1a", 0.1552, 0.091, 0.7406], ["S", "1a", 0.3665, 0.8762, 0.2682], ["S", "1a", 0.5955, 0.6699, 0.7508]], "relaxed_in": "r²SCAN+rVV10", "starting_structure": "a calculated one from the Open Quantum Materials Database"}, "ground_state": {"method": "r²SCAN+rVV10", "program": "our DFT code", "energy_above_hull_meV_per_atom": 74, "magnetic_order": "none"}, "notes_on_the_results": {"notes": ["Part of Ga 4p lies far down, among the s bands, which pull its lower mark down to −14.2 eV, and can pull its centre too, which comes out at −5.98 eV, so neither is given as a value.", "Part of P 3p lies far down, among the s bands, which pull its lower mark down to −13.5 eV, and can pull its centre too, which comes out at −7.29 eV, so neither is given as a value."]}, "run_times": {"this_property": ["Our DFT code, r²SCAN+rVV10 single point with density of states (6 atoms, 180 k-points, 1,584-point k-mesh for the density of states): 47 s on 16 vCPUs (AMD EPYC)."]}}